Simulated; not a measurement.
{"material": "amorphous SiO₂/largely crystalline HfO₂ with an oxide layer of 50% Ra and 50% Zr, at 10.9×10¹⁴ cations/cm²", "family": "thinner and thicker dipole layers between amorphous silica and largely crystalline hafnia", "design": {"dopant": "Ra", "codopant": "Zr", "share": 50, "cations": 12}, "added_cations_1e14_per_cm2": {"Ra": 5.44, "Zr": 5.44}, "method": "Learned potentials made this structure. NEP89 quenched the two films, and PET-MAD relaxed them, and then, with every mass set to 25 u, melted the middle of the stack at 5000 K, held it at 3200 K for 4.5 ps, cooled it to 1400 K in 9 ps and then to 100 K, and relaxed it. r²SCAN at 500 eV (PAW, Γ point, dipole correction) then relaxed it for up to 12 steps, towards 0.12 eV/Å. Atoms tagged 0 stayed where the potentials put them, and those tagged 2 moved as one body. The undoped stacks' and crystalline oxides' values were calculated beforehand in the DFT code, with the same PAW files. A threshold shift is the vacuum step of a blank, which is the same stack with a layer of HfO₂, less this stack's. The blank's layer has as many cations as this one. What HSE06 adds to the blank is taken from a blank with eight. No cell was tested for whether bonds still join the silica to the hafnia.", "check_against_measurements": "At this dose the method failed its check. With La, Al and Y, mean shifts from the blank were 0.37 V off, where predicting no shift gives 0.29, though the three came out in the measured order. From the stack with no layer, which wasn't the check's zero, they were 0.20 V off. The measured values were interpolated or scaled from other doses, and the other elements and quantities are unchecked at this one. No measured shift was compared for Ra. No measured shift was compared for Zr.", "limits": "There is no silicon channel, gate metal or fixed charge, and the layer was put at the interface by hand. The potentials have no explicit long-range electrostatics. PET-MAD's energies favour large dipoles more than r²SCAN's do, so it probably exaggerates differences between layers. The slab's free faces can set its gap. The melt's height is fixed by an assumed volume for each oxide, which the added thickness mostly repeats.", "note": "This is one small glass. Its step scatters from glass to glass by 0.6 to 1.2 V, depending on the layer, so only the mean of many is a prediction. A state's shares are as the DFT code divides it among the atoms, and another division would give other shares.", "zero_of_the_shifts": "The blank only adds HfO₂ to HfO₂, which should shift nothing, yet its vacuum step lies 0.41 ± 0.05 V from that of the stack with no layer, for an unknown cause. So the zero of these shifts is unsure by about that much, and those from the blank were mostly more negative than the measured ones.", "threshold_shift_of_all_cells_V": {"mean": -0.946, "standard_error": 0.072, "cells": 127, "mean_from_the_stack_with_no_layer": -0.534}, "r2SCAN": {"vacuum_step_hafnia_less_silica_eV": -0.838, "slab_gap_eV": 4.449, "highest_filled_state_shares": {"O": 0.94, "Si": 0.01, "Hf": 0.0, "Zr": 0.03, "Ra": 0.02}, "lowest_empty_state_shares": {"O": 0.46, "Si": 0.02, "Hf": 0.12, "Zr": 0.34, "Ra": 0.06}, "threshold_shift_V": -0.23, "largest_force_left_eV_per_angstrom": 1.917, "dopants": {"Ra": {"effective_coordination_number": 7.0, "oxygen_bond_angstrom": 2.896, "share_of_its_oxygens_on_Si": 0.27, "share_of_its_oxygens_on_Hf": 0.58}, "Zr": {"effective_coordination_number": 4.81, "oxygen_bond_angstrom": 2.059, "share_of_its_oxygens_on_Si": 0.54, "share_of_its_oxygens_on_Hf": 0.21}}, "Si_O_Si_bridges": 41, "oxygens_on_one_Si": 14, "O_O_bonds": 0}, "structure_from_the_learned_potentials": {"cell_angstrom": [10.5, 10.5, 31.0], "elements": "O O Si O Si O Si O O O O Si O Si O O Si O O O O O O Si O O O O Si O O O Si Si Si O O Si O O Si O Si O O Si Si O O Si O Si Si O Si Si O O O O O O O O O O O Si O O Si Si Hf O O Hf O Hf Hf O O O O O O Hf O Hf O O O O O Hf Hf O Hf Hf O O Hf Hf O O Hf Hf Hf O O Hf O Hf O O O O O O Hf Hf O O O Hf O Hf O O O O O O O O O O O O Hf O O O Hf Hf O O O O O O O Zr Ra Ra O Zr Zr O Ra Zr Ra O Zr O O O O Ra O O O Zr Ra O", "tags": "111000110001001010101111110011110111101001001100010100001011100110110101222222112212222211212222122111211211212111222212121211211121111121121121111111111111111111111111111111", "positions_angstrom": [[7.024, 2.632, 10.062], [3.124, 5.576, 9.953], [1.548, 6.231, 13.656], [10.055, 2.446, 8.921], [4.059, 4.326, 5.971], [10.076, 6.903, 7.762], [2.222, 6.646, 10.706], [9.02, 0.971, 13.092], [9.13, 8.247, 5.884], [6.52, 6.773, 7.725], [8.006, 0.011, 5.816], [4.289, 8.792, 10.575], [5.602, 4.932, 5.905], [1.937, 6.441, 5.663], [1.288, 7.472, 9.709], [5.473, 0.71, 6.553], [6.569, 4.444, 12.126], [7.048, 4.171, 7.957], [0.535, 4.954, 13.917], [9.766, 10.467, 7.669], [9.078, 0.542, 10.236], [5.44, 8.073, 9.726], [3.412, 9.662, 9.548], [3.43, 0.787, 9.396], [4.758, 3.704, 9.41], [0.933, 7.522, 14.364], [3.003, 5.303, 5.125], [2.064, 6.485, 7.288], [9.52, 0.148, 11.754], [7.392, 10.407, 14.925], [1.892, 3.565, 9.14], [8.952, 6.588, 12.064], [3.913, 1.186, 6.397], [8.126, 7.872, 11.55], [6.374, 3.962, 9.414], [4.838, 1.198, 10.09], [1.347, 6.166, 11.978], [9.46, 9.825, 6.179], [0.3, 6.878, 17.037], [7.665, 1.368, 8.01], [1.809, 9.397, 5.92], [7.951, 7.826, 9.908], [6.841, 5.403, 6.902], [6.835, 9.361, 7.929], [9.058, 9.126, 11.966], [0.43, 3.43, 9.805], [6.793, 7.977, 8.784], [0.389, 10.054, 5.395], [3.007, 0.001, 5.688], [5.987, 1.849, 11.031], [3.948, 2.685, 5.678], [3.31, 4.308, 8.991], [1.074, 7.456, 8.123], [0.328, 6.162, 5.358], [9.141, 1.09, 8.685], [9.542, 6.713, 6.236], [6.696, 0.685, 11.831], [3.537, 4.511, 7.451], [6.751, 8.049, 12.422], [4.614, 9.404, 12.027], [10.182, 4.806, 10.15], [3.166, 1.264, 7.843], [1.465, 8.93, 7.483], [0.548, 2.888, 11.39], [3.404, 7.576, 11.33], [2.218, 7.992, 5.158], [0.64, 0.274, 11.935], [8.899, 0.53, 14.682], [8.254, 5.712, 6.122], [2.452, 1.944, 13.024], [6.946, 0.243, 7.059], [1.577, 1.613, 11.77], [9.931, 8.743, 25.438], [2.927, 2.245, 23.869], [8.176, 4.649, 25.865], [8.18, 0.835, 24.35], [9.925, 2.248, 23.866], [4.678, 0.835, 24.353], [4.643, 5.4, 20.29], [1.004, 8.737, 21.714], [2.928, 7.493, 23.853], [1.179, 9.887, 25.87], [8.279, 6.212, 21.976], [8.182, 9.892, 25.871], [9.929, 4.966, 24.05], [6.43, 8.744, 25.442], [6.428, 10.22, 24.06], [1.181, 6.081, 24.333], [8.24, 6.542, 15.642], [10.266, 6.226, 20.117], [4.676, 9.891, 25.875], [3.349, 9.199, 20.749], [9.934, 7.494, 23.85], [2.93, 3.499, 25.451], [6.428, 3.502, 25.446], [8.177, 2.206, 25.822], [2.877, 2.212, 21.779], [9.927, 3.5, 25.448], [9.93, 10.22, 24.054], [8.149, 6.32, 18.702], [2.792, 2.866, 18.375], [6.215, 2.874, 18.623], [4.68, 2.204, 25.826], [4.727, 1.424, 22.172], [8.387, 4.876, 20.246], [1.179, 0.834, 24.348], [9.966, 2.247, 21.676], [1.166, 6.216, 22.216], [1.179, 7.445, 25.808], [9.907, 7.441, 21.77], [1.179, 4.643, 25.866], [1.278, 4.827, 20.55], [5.608, 3.072, 12.108], [3.246, 3.869, 20.676], [6.429, 4.967, 24.045], [8.182, 7.451, 25.804], [6.424, 2.246, 23.866], [2.931, 4.964, 24.052], [2.762, 7.61, 21.734], [8.18, 6.084, 24.331], [2.458, 2.519, 16.51], [4.68, 4.648, 25.867], [6.228, 4.086, 20.515], [2.929, 8.742, 25.441], [1.329, 0.909, 22.209], [9.846, 7.696, 18.68], [1.175, 2.2, 25.823], [3.515, 9.987, 16.864], [8.98, 8.569, 20.403], [2.606, 1.408, 19.834], [6.431, 7.497, 23.852], [5.475, 6.74, 19.17], [1.162, 3.418, 22.002], [8.278, 3.464, 21.817], [0.836, 9.099, 18.812], [8.151, 0.963, 22.212], [4.682, 7.45, 25.804], [7.97, 3.653, 18.452], [6.663, 2.255, 21.77], [2.929, 10.218, 24.057], [2.729, 6.38, 20.09], [4.56, 6.435, 22.041], [4.679, 6.083, 24.331], [1.452, 10.205, 20.359], [4.861, 0.723, 14.479], [9.31, 1.697, 15.71], [6.083, 8.799, 17.371], [5.767, 5.47, 13.086], [5.952, 1.592, 17.14], [2.277, 1.359, 10.333], [8.804, 8.62, 17.274], [6.051, 10.129, 13.362], [8.745, 0.587, 18.207], [4.397, 3.683, 14.91], [6.62, 5.079, 10.591], [5.315, 10.33, 16.35], [9.822, 4.865, 12.142], [5.117, 8.535, 14.585], [1.94, 0.329, 14.98], [9.726, 7.807, 15.581], [6.326, 8.734, 21.11], [4.5, 3.91, 18.37], [6.806, 6.928, 17.197], [3.16, 6.175, 13.887], [10.034, 3.72, 20.141], [5.389, 5.92, 16.398], [6.548, 1.417, 19.927], [10.044, 4.185, 16.5], [8.057, 4.067, 12.643], [1.532, 4.315, 18.553], [10.303, 0.941, 20.183], [4.85, 7.283, 13.163], [3.215, 7.42, 17.477], [9.901, 9.765, 14.949]]}, "structure_after_r2SCAN": {"cell_angstrom": [10.5, 10.5, 31.0], "elements": "O O Si O Si O Si O O O O Si O Si O O Si O O O O O O Si O O O O Si O O O Si Si Si O O Si O O Si O Si O O Si Si O O Si O Si Si O Si Si O O O O O O O O O O O Si O O Si Si Hf O O Hf O Hf Hf O O O O O O Hf O Hf O O O O O Hf Hf O Hf Hf O O Hf Hf O O Hf Hf Hf O O Hf O Hf O O O O O O Hf Hf O O O Hf O Hf O O O O O O O O O O O O Hf O O O Hf Hf O O O O O O O Zr Ra Ra O Zr Zr O Ra Zr Ra O Zr O O O O Ra O O O Zr Ra O", "tags": "111000110001001010101111110011110111101001001100010100001011100110110101222222112212222211212222122111211211212111222212121211211121111121121121111111111111111111111111111111", "positions_angstrom": [[7.092, 2.533, 9.997], [3.151, 5.475, 9.992], [1.672, 6.012, 13.604], [10.055, 2.446, 8.921], [4.059, 4.326, 5.971], [10.076, 6.903, 7.762], [2.326, 6.625, 10.727], [9.078, 0.605, 13.066], [9.13, 8.247, 5.884], [6.52, 6.773, 7.725], [8.006, 0.011, 5.816], [4.274, 8.759, 10.582], [5.602, 4.932, 5.905], [1.937, 6.441, 5.663], [1.388, 7.439, 9.702], [5.473, 0.71, 6.553], [6.715, 4.051, 12.078], [7.048, 4.171, 7.957], [0.462, 4.909, 13.874], [9.766, 10.467, 7.669], [9.112, 0.479, 10.19], [5.452, 8.09, 9.716], [3.36, 9.555, 9.484], [3.502, 0.674, 9.356], [4.764, 3.585, 9.374], [1.303, 7.277, 14.476], [3.003, 5.303, 5.125], [2.064, 6.485, 7.288], [9.561, -0.057, 11.658], [7.338, 10.032, 14.77], [1.919, 3.478, 9.067], [8.855, 6.414, 12.106], [3.913, 1.186, 6.397], [8.075, 7.696, 11.506], [6.376, 3.853, 9.395], [5.025, 1.009, 9.814], [1.384, 6.137, 11.958], [9.46, 9.825, 6.179], [0.274, 6.093, 16.792], [7.665, 1.368, 8.01], [1.809, 9.397, 5.92], [7.931, 7.658, 9.871], [6.841, 5.403, 6.902], [6.835, 9.361, 7.929], [9.101, 8.913, 11.753], [0.485, 3.398, 9.776], [6.793, 7.977, 8.784], [0.389, 10.054, 5.395], [3.007, 0.001, 5.688], [6.126, 1.554, 10.876], [3.948, 2.685, 5.678], [3.332, 4.234, 8.987], [1.074, 7.456, 8.123], [0.328, 6.162, 5.358], [9.141, 1.09, 8.685], [9.542, 6.713, 6.236], [6.866, 0.378, 11.622], [3.537, 4.511, 7.451], [6.657, 7.824, 12.362], [4.484, 9.695, 11.846], [10.282, 4.797, 10.098], [3.166, 1.264, 7.843], [1.465, 8.93, 7.483], [0.626, 2.822, 11.335], [3.546, 7.479, 11.421], [2.218, 7.992, 5.158], [0.693, 0.152, 11.777], [8.912, -0.121, 14.546], [8.254, 5.712, 6.122], [2.335, 1.837, 13.092], [6.946, 0.243, 7.059], [1.612, 1.518, 11.74], [9.921, 7.945, 25.118], [2.917, 1.447, 23.55], [8.166, 3.851, 25.545], [8.17, 0.037, 24.03], [9.916, 1.45, 23.547], [4.668, 0.037, 24.033], [4.602, 4.722, 19.875], [0.972, 7.964, 21.388], [2.918, 6.695, 23.533], [1.169, 9.089, 25.55], [8.3, 5.405, 21.699], [8.172, 9.094, 25.551], [9.92, 4.168, 23.73], [6.42, 7.946, 25.122], [6.418, 9.422, 23.741], [1.171, 5.283, 24.013], [8.232, 5.826, 15.362], [10.256, 5.484, 19.82], [4.666, 9.093, 25.556], [3.299, 8.426, 20.4], [9.924, 6.696, 23.53], [2.92, 2.701, 25.131], [6.419, 2.704, 25.126], [8.167, 1.408, 25.502], [2.876, 1.419, 21.444], [9.918, 2.702, 25.129], [9.921, 9.422, 23.734], [8.097, 5.564, 18.39], [2.844, 2.14, 18.077], [6.167, 2.238, 18.386], [4.67, 1.406, 25.506], [4.714, 0.611, 21.879], [8.364, 4.156, 19.972], [1.169, 0.036, 24.029], [9.95, 1.475, 21.351], [1.154, 5.445, 21.91], [1.169, 6.647, 25.489], [9.863, 6.702, 21.451], [1.17, 3.845, 25.546], [1.269, 4.052, 20.258], [5.714, 2.708, 12.031], [3.284, 3.104, 20.4], [6.419, 4.169, 23.725], [8.172, 6.653, 25.484], [6.414, 1.448, 23.546], [2.921, 4.166, 23.732], [2.739, 6.83, 21.406], [8.17, 5.286, 24.011], [2.401, 1.83, 16.267], [4.671, 3.85, 25.547], [6.206, 3.409, 20.225], [2.919, 7.944, 25.121], [1.316, 0.118, 21.898], [9.794, 6.911, 18.382], [1.165, 1.402, 25.503], [3.438, 9.407, 16.702], [8.918, 7.807, 20.093], [2.589, 0.64, 19.513], [6.421, 6.698, 23.532], [5.436, 6.018, 18.674], [1.164, 2.616, 21.692], [8.249, 2.68, 21.503], [0.763, 8.339, 18.508], [8.114, 0.189, 21.894], [4.673, 6.652, 25.484], [7.962, 2.868, 18.154], [6.643, 1.507, 21.474], [2.919, 9.42, 23.737], [2.692, 5.622, 19.751], [4.538, 5.71, 21.671], [4.67, 5.284, 24.012], [1.4, 9.442, 20.038], [4.82, 0.393, 14.341], [9.533, 0.848, 15.657], [6.218, 8.433, 17.356], [6.062, 4.951, 13.228], [5.716, 1.063, 16.903], [2.519, 1.363, 10.408], [8.746, 7.816, 16.93], [5.982, 9.894, 13.166], [8.559, -0.246, 17.966], [4.241, 2.959, 14.627], [6.614, 4.894, 10.638], [5.222, 9.755, 16.167], [9.874, 4.756, 12.073], [5.089, 8.324, 14.523], [1.854, -0.317, 14.688], [9.736, 7.048, 15.3], [6.158, 8.172, 20.584], [4.487, 3.365, 18.037], [6.772, 6.502, 16.934], [3.234, 5.67, 13.712], [10.008, 3.001, 19.882], [5.326, 6.012, 15.593], [6.45, 0.713, 19.641], [10.015, 3.434, 16.38], [8.252, 3.668, 12.411], [1.513, 3.506, 18.304], [10.264, 0.199, 19.869], [5.068, 6.629, 13.526], [3.02, 6.824, 17.135], [9.72, 8.979, 14.571]]}, "run_times": ["melt and quench of 2 cells with the learned potential PET-MAD, 64 runs (174 atoms): 2,303 to 6,166 s each on 4 vCPUs (AMD EPYC, Intel Xeon).", "r²SCAN relaxation, 127 runs (174 atoms): 258 to 2,136 s each on 16 vCPUs (AMD EPYC, Intel Xeon).", "HSE06 single point, 4 runs (174 atoms): 678 to 1,135 s each on 16 vCPUs (AMD EPYC)."]}